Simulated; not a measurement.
{"formula": "TbFe4Al8", "space_group": "I4/mmm", "property": "electric field gradients and quadrupole couplings", "method": {"name": "r²SCAN", "program": "our DFT code", "known_error": "In our tests on 74 crystals, none a known magnet or with a U, 83 quadrupole couplings lay typically 10% from the measured ones, but small ones can be far off, and in four salts with nearly degenerate d orbitals Fe's Mössbauer splittings were mostly 1.6 to 3 times too large."}, "notes": ["The gradients are for atoms at rest. Vzz is the tensor's principal value of largest size. A coupling is the size of eQVzz/h, for the isotope's tabulated quadrupole moment Q (Stone, IAEA, INDC(NDS)-0833, 2021). A site's number counts its element's sites in the structure's order.", "The gradients are those of the magnetic state, whose order, uneven filling of the orbitals or slight distortion can give a site a gradient or an asymmetry that the structure's symmetry forbids. Where it makes a site's atoms differ, the largest is given. An NQR line leaves out the hyperfine field of that order, which would split it.", "In our tests on five metals of lanthanides with 4f in the core, each relaxed in both codes, our DFT code's and VASP's gradients at atoms other than the lanthanide and Pt differed by up to a quarter, and small ones and their asymmetries by more.", "Any hyperfine field from the 4f moments of Tb is left out.", "The remaining notes are on the crystal's structure and ground state.", "Tb is calculated as trivalent, with its 4f electrons held in the core, so their moment and levels are left out. Its PAW file is pslibrary's, regenerated with an added f projector that was set by agreement with VASP.", "r²SCAN can give a metal moments that are too large, or that the real one lacks, and can choose the wrong order."], "caution": "Some of these results are doubtful; see the notes after them.", "structure": {"cell": {"a": 8.724, "c": 4.994}, "sites": [["Tb", "2a", 0, 0, 0], ["Fe", "8f", 0.25, 0.25, 0.25], ["Al", "8i", 0.3417, 0, 0], ["Al", "8j", 0.2776, 0.5, 0]], "relaxed_in": "r²SCAN", "starting_structure": "a calculated one from the Materials Project"}, "values": {"sites": {"Tb": {"Vzz_1e21_V_per_m2": null}, "Fe": {"Vzz_1e21_V_per_m2": -2.26, "asymmetry": 0.24}, "Al1": {"Vzz_1e21_V_per_m2": -2.19, "asymmetry": 0.61, "Vzz_axis": "at right angles to c", "isotope": "27Al", "quadrupole_coupling_size_MHz": 7.76, "highest_NQR_line_MHz": 2.19}, "Al2": {"Vzz_1e21_V_per_m2": 2.93, "asymmetry": 0.84, "Vzz_axis": "at right angles to c", "isotope": "27Al", "quadrupole_coupling_size_MHz": 10.4, "highest_NQR_line_MHz": 2.82}}}, "ground_state": {"method": "r²SCAN", "program": "our DFT code", "energy_above_hull_meV_per_atom": 0, "magnetic_order_without_4f_moments": "ferromagnetic"}, "notes_on_the_results": {"notes": ["In 10²¹ V/m², Vzz comes out as +8.64 (asymmetry 0.00) at Tb. That isn't given as a value, since the 4f electrons are frozen as a round shell, which leaves out their own gradient.", "By Löwdin's projections, Al1's p orbital along the axis of Vzz holds 0.87 electrons, and the two across it 0.72 each on average; Al2's p orbital along the axis of Vzz holds 0.68 electrons, and the two across it 0.85 each on average. These counts move charge from anions to cations, so they compare only between sites with like neighbours, and to about 0.03 electron. In our tests an imbalance of under 0.2 electron followed the gradient poorly.", "At Fe, a coarser mesh of k-points may change the gradient by up to a quarter, or by 0.04 × 10²¹ V/m² where it is small.", "Where the asymmetry is near 1, Vzz's sign and axis say little."]}, "run_times": {"this_property": ["Our DFT code, r²SCAN single point with electric field gradients, 2 runs (13 atoms, spin-polarised): 16 s (500 k-points) and 29 s (1,215 k-points) on 16 vCPUs (AMD EPYC).", "Our DFT code, r²SCAN single point (13 atoms, 500 k-points, spin-polarised): 21 s on 16 vCPUs (AMD EPYC).", "Together these used 18 vCPU-minutes."]}}